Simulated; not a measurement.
{"series": "Wet etching of Ge(OH)₂F–SiH₃, with 3 further water molecules", "what_changes": "the etchant", "about": "These values are gathered from the members' own records, and the series may have further members that aren't given here. A pair of members is compared in the methods that have both. The methods disagree on it if two put it in opposite orders, each by more than any stated margin, and it's otherwise too close to tell if one is within that margin. Signs are counted likewise. A percentage is null where the mean size is within the margin. Agreement between methods doesn't show that they're right.", "quantities": [{"quantity": "the free-energy barrier at 25 °C, in kJ/mol, as the largest rise from the separate reactants, their complex or an intermediate", "methods_and_checks": ["Each cluster is a free molecule, whose name gives the bond that breaks after a dash, or as atoms 1 and 2 of its SMILES, and one step's rate isn't a film's etch rate. The functionals' values are def2-TZVPD single points by PySCF 2.15.1, in SMD water unless another continuum is named, on B3LYP-D4's structures, which a learned potential proposed, and with B3LYP-D4's vibrations. Any CCSD(T) is Psi4 1.11's DLPNO, with MP2's correction to the basis limit and ωB97M-V's solvation. The separate reactants are the cluster alone, and the etchant with its waters, each at 1 mol/L but for water, which is pure. Every method's barrier is along the path whose top is the lowest found by ωB97M-V, though it may start from a minimum beside that path, and every method's highest free energy is on that same path, which needn't be the lowest by the other methods. These calculations missed their check against measurements. ωB97M-V's barriers are 13 kJ/mol (17%) off on average for molecules in water, and order 49 of 53 clearly different pairs rightly, but its differences are about as far off as the measured ones are large. Against films' etch rates it's 27 kJ/mol (30%) off for Si, Ge and their compounds, and 44 (54%) too low for metals' oxides. It orders only 24 of 35 clear pairs of films rightly, and wrongly makes nitride faster than silica in dilute HF, and Ge slower than Si in H₂O₂.", {"for": ["OH⁻"], "about": "Water's own path also runs in such a bath, so a barrier above water's doesn't mean that this etchant slows the step."}, {"for": ["H₂O₂, as an oxidant", "peracetic acid, as an oxidant"], "about": "In our oxidations by peroxides, ωB97M-V is on average 14 kJ/mol (about 12% of the barrier) above CCSD(T) at 100 highest saddles whose O–O is over 1.7 Å, by up to 49, but on average level with it at 292 shorter ones. So a barrier with a long O–O is probably too high, and its choice between two mechanisms with unlike O–O lengths is unreliable."}, {"for": ["H₂O₂, as an oxidant", "peracetic acid, as an oxidant"], "about": "The products' complex is the lowest oxidised form that was found, which may lie further steps beyond the last saddle."}], "members": [{"member": "water", "note": "Associative. Its record lists a doubt.", "ωB97M-V": 187.0, "PBE0-D3(BJ)": 173.5, "r²SCAN-D4": 171.6, "LC-ωPBE-D3(BJ)": 194.3, "ωB97M-V in C-PCM": 200.5}, {"member": "OH⁻", "note": "Associative.", "ωB97M-V": 117.4, "PBE0-D3(BJ)": 108.6, "r²SCAN-D4": 116.3, "LC-ωPBE-D3(BJ)": 124.2, "ωB97M-V in C-PCM": 110.0}, {"member": "HF", "note": "Associative.", "ωB97M-V": 192.2, "PBE0-D3(BJ)": 187.8, "r²SCAN-D4": 164.2, "LC-ωPBE-D3(BJ)": 196.1, "ωB97M-V in C-PCM": 193.1}, {"member": "F⁻", "note": "Associative. Its record lists a doubt.", "ωB97M-V": 155.6, "PBE0-D3(BJ)": 151.4, "r²SCAN-D4": 146.5, "LC-ωPBE-D3(BJ)": 173.5, "ωB97M-V in C-PCM": 149.4}, {"member": "HF₂⁻", "note": "Associative. Its record lists a doubt.", "ωB97M-V": 162.0, "PBE0-D3(BJ)": 163.6, "r²SCAN-D4": 149.3, "LC-ωPBE-D3(BJ)": 183.7, "ωB97M-V in C-PCM": 149.5}, {"member": "H₂O₂, as an oxidant", "note": "Oxidation in several steps.", "ωB97M-V": 95.5, "PBE0-D3(BJ)": 72.9, "r²SCAN-D4": 40.7, "LC-ωPBE-D3(BJ)": 106.5, "ωB97M-V in C-PCM": 97.0}, {"member": "peracetic acid, as an oxidant", "note": "Oxidation in several steps.", "ωB97M-V": 66.8, "PBE0-D3(BJ)": 60.1, "r²SCAN-D4": 53.4, "LC-ωPBE-D3(BJ)": 77.0, "ωB97M-V in C-PCM": 67.7}], "agreement": {"margin": 4.0, "all methods": {"on_each_member's_sign": {"agree": 7, "disagree": 0}, "on_each_pair's_order": {"agree": 18, "disagree": 2, "too_close_to_tell": 1}}, "PBE0-D3(BJ) against ωB97M-V": {"on_each_member's_sign": {"agree": 7, "disagree": 0}, "on_each_pair's_order": {"agree": 21, "disagree": 0}, "mean_difference": -8.37, "mean_absolute_difference_as_percent_of_the_mean_size": 6.3, "mean_absolute_difference_in_changes_between_members_as_percent_of_their_mean_size": 15.8}, "r²SCAN-D4 against ωB97M-V": {"on_each_member's_sign": {"agree": 7, "disagree": 0}, "on_each_pair's_order": {"agree": 18, "disagree": 2, "too_close_to_tell": 1}, "mean_difference": -19.2, "mean_absolute_difference_as_percent_of_the_mean_size": 13.8, "mean_absolute_difference_in_changes_between_members_as_percent_of_their_mean_size": 33.4}, "LC-ωPBE-D3(BJ) against ωB97M-V": {"on_each_member's_sign": {"agree": 7, "disagree": 0}, "on_each_pair's_order": {"agree": 20, "disagree": 0, "too_close_to_tell": 1}, "mean_difference": 11.3, "mean_absolute_difference_as_percent_of_the_mean_size": 8.1, "mean_absolute_difference_in_changes_between_members_as_percent_of_their_mean_size": 13.1}, "ωB97M-V in C-PCM against ωB97M-V": {"on_each_member's_sign": {"agree": 7, "disagree": 0}, "on_each_pair's_order": {"agree": 19, "disagree": 1, "too_close_to_tell": 1}, "mean_difference": -1.33, "mean_absolute_difference_as_percent_of_the_mean_size": 4.4, "mean_absolute_difference_in_changes_between_members_as_percent_of_their_mean_size": 17.0}}}, {"quantity": "the path's highest free energy above the separate reactants at 25 °C, in kJ/mol", "methods_and_checks": ["Each cluster is a free molecule, whose name gives the bond that breaks after a dash, or as atoms 1 and 2 of its SMILES, and one step's rate isn't a film's etch rate. The functionals' values are def2-TZVPD single points by PySCF 2.15.1, in SMD water unless another continuum is named, on B3LYP-D4's structures, which a learned potential proposed, and with B3LYP-D4's vibrations. Any CCSD(T) is Psi4 1.11's DLPNO, with MP2's correction to the basis limit and ωB97M-V's solvation. The separate reactants are the cluster alone, and the etchant with its waters, each at 1 mol/L but for water, which is pure. Every method's barrier is along the path whose top is the lowest found by ωB97M-V, though it may start from a minimum beside that path, and every method's highest free energy is on that same path, which needn't be the lowest by the other methods. These calculations missed their check against measurements. ωB97M-V's barriers are 13 kJ/mol (17%) off on average for molecules in water, and order 49 of 53 clearly different pairs rightly, but its differences are about as far off as the measured ones are large. Against films' etch rates it's 27 kJ/mol (30%) off for Si, Ge and their compounds, and 44 (54%) too low for metals' oxides. It orders only 24 of 35 clear pairs of films rightly, and wrongly makes nitride faster than silica in dilute HF, and Ge slower than Si in H₂O₂.", {"for": ["OH⁻"], "about": "Water's own path also runs in such a bath, so a barrier above water's doesn't mean that this etchant slows the step."}, {"for": ["H₂O₂, as an oxidant", "peracetic acid, as an oxidant"], "about": "In our oxidations by peroxides, ωB97M-V is on average 14 kJ/mol (about 12% of the barrier) above CCSD(T) at 100 highest saddles whose O–O is over 1.7 Å, by up to 49, but on average level with it at 292 shorter ones. So a barrier with a long O–O is probably too high, and its choice between two mechanisms with unlike O–O lengths is unreliable."}, {"for": ["H₂O₂, as an oxidant", "peracetic acid, as an oxidant"], "about": "The products' complex is the lowest oxidised form that was found, which may lie further steps beyond the last saddle."}], "members": [{"member": "water", "ωB97M-V": 187.0, "PBE0-D3(BJ)": 173.5, "r²SCAN-D4": 171.6, "LC-ωPBE-D3(BJ)": 194.3, "ωB97M-V in C-PCM": 200.5}, {"member": "OH⁻", "ωB97M-V": 88.4, "PBE0-D3(BJ)": 88.8, "r²SCAN-D4": 87.1, "LC-ωPBE-D3(BJ)": 103.6, "ωB97M-V in C-PCM": 76.2}, {"member": "HF", "ωB97M-V": 192.2, "PBE0-D3(BJ)": 187.8, "r²SCAN-D4": 164.2, "LC-ωPBE-D3(BJ)": 196.1, "ωB97M-V in C-PCM": 193.1}, {"member": "F⁻", "ωB97M-V": 155.6, "PBE0-D3(BJ)": 151.4, "r²SCAN-D4": 145.2, "LC-ωPBE-D3(BJ)": 173.5, "ωB97M-V in C-PCM": 142.4}, {"member": "HF₂⁻", "ωB97M-V": 162.0, "PBE0-D3(BJ)": 163.6, "r²SCAN-D4": 149.3, "LC-ωPBE-D3(BJ)": 183.7, "ωB97M-V in C-PCM": 149.5}, {"member": "H₂O₂, as an oxidant", "ωB97M-V": 54.8, "PBE0-D3(BJ)": 47.7, "r²SCAN-D4": 35.7, "LC-ωPBE-D3(BJ)": 100.4, "ωB97M-V in C-PCM": 51.2}, {"member": "peracetic acid, as an oxidant", "ωB97M-V": 66.8, "PBE0-D3(BJ)": 60.1, "r²SCAN-D4": 53.4, "LC-ωPBE-D3(BJ)": 77.0, "ωB97M-V in C-PCM": 67.7}], "agreement": {"margin": 4.0, "all methods": {"on_each_member's_sign": {"agree": 7, "disagree": 0}, "on_each_pair's_order": {"agree": 18, "disagree": 2, "too_close_to_tell": 1}}, "PBE0-D3(BJ) against ωB97M-V": {"on_each_member's_sign": {"agree": 7, "disagree": 0}, "on_each_pair's_order": {"agree": 21, "disagree": 0}, "mean_difference": -4.84, "mean_absolute_difference_as_percent_of_the_mean_size": 4.2, "mean_absolute_difference_in_changes_between_members_as_percent_of_their_mean_size": 8.6}, "r²SCAN-D4 against ωB97M-V": {"on_each_member's_sign": {"agree": 7, "disagree": 0}, "on_each_pair's_order": {"agree": 20, "disagree": 1}, "mean_difference": -14.3, "mean_absolute_difference_as_percent_of_the_mean_size": 11.1, "mean_absolute_difference_in_changes_between_members_as_percent_of_their_mean_size": 13.8}, "LC-ωPBE-D3(BJ) against ωB97M-V": {"on_each_member's_sign": {"agree": 7, "disagree": 0}, "on_each_pair's_order": {"agree": 18, "disagree": 1, "too_close_to_tell": 2}, "mean_difference": 17.4, "mean_absolute_difference_as_percent_of_the_mean_size": 13.4, "mean_absolute_difference_in_changes_between_members_as_percent_of_their_mean_size": 22.3}, "ωB97M-V in C-PCM against ωB97M-V": {"on_each_member's_sign": {"agree": 7, "disagree": 0}, "on_each_pair's_order": {"agree": 20, "disagree": 1}, "mean_difference": -3.74, "mean_absolute_difference_as_percent_of_the_mean_size": 6.3, "mean_absolute_difference_in_changes_between_members_as_percent_of_their_mean_size": 16.5}}}, {"quantity": "the free energy of the whole reaction with the neutral reagent, between separate molecules with no explicit water at 25 °C, in kJ/mol", "methods_and_checks": ["Each cluster is a free molecule, whose name gives the bond that breaks after a dash, or as atoms 1 and 2 of its SMILES, and one step's rate isn't a film's etch rate. The functionals' values are def2-TZVPD single points by PySCF 2.15.1, in SMD water unless another continuum is named, on B3LYP-D4's structures, which a learned potential proposed, and with B3LYP-D4's vibrations. Any CCSD(T) is Psi4 1.11's DLPNO, with MP2's correction to the basis limit and ωB97M-V's solvation. The separate reactants are the cluster alone, and the etchant with its waters, each at 1 mol/L but for water, which is pure.", "Against eight measured equilibria, ωB97M-V's net reactions are 28 kJ/mol (109%) too favourable for the four in which HF replaces a borate's OH, and 6 (47%) off on average for the rest.", {"for": ["HF"], "about": "Against the NBS tables (Wagman et al., J. Phys. Chem. Ref. Data 11, Suppl. 2, 1982), ωB97M-V in SMD hydrates a lone HF 14 kJ/mol (43%) too weakly, and a water 4 kJ/mol (16%) too strongly, which by itself makes the side with HF too high."}], "members": [{"member": "water", "ωB97M-V": -21.8, "PBE0-D3(BJ)": -9.7, "r²SCAN-D4": -20.4, "LC-ωPBE-D3(BJ)": -16.9, "CCSD(T)": -18.7, "ωB97M-V in C-PCM": -24.5}, {"member": "HF", "ωB97M-V": -35.5, "PBE0-D3(BJ)": -22.2, "r²SCAN-D4": -36.5, "LC-ωPBE-D3(BJ)": -30.2, "CCSD(T)": -29.1, "ωB97M-V in C-PCM": -35.2}, {"member": "H₂O₂, as an oxidant", "ωB97M-V": -431.0, "PBE0-D3(BJ)": -412.2, "r²SCAN-D4": -423.6, "LC-ωPBE-D3(BJ)": -428.2, "CCSD(T)": -441.6, "ωB97M-V in C-PCM": -433.4}, {"member": "peracetic acid, as an oxidant", "ωB97M-V": -434.4, "PBE0-D3(BJ)": -413.2, "r²SCAN-D4": -417.4, "LC-ωPBE-D3(BJ)": -432.6, "CCSD(T)": -442.3, "ωB97M-V in C-PCM": -434.8}], "agreement": {"margin": 4.0, "all methods": {"on_each_member's_sign": {"agree": 4, "disagree": 0}, "on_each_pair's_order": {"agree": 5, "disagree": 1}}, "PBE0-D3(BJ) against ωB97M-V": {"on_each_member's_sign": {"agree": 4, "disagree": 0}, "on_each_pair's_order": {"agree": 5, "disagree": 0, "too_close_to_tell": 1}, "mean_difference": 16.4, "mean_absolute_difference_as_percent_of_the_mean_size": 7.1, "mean_absolute_difference_in_changes_between_members_as_percent_of_their_mean_size": 2.0}, "r²SCAN-D4 against ωB97M-V": {"on_each_member's_sign": {"agree": 4, "disagree": 0}, "on_each_pair's_order": {"agree": 5, "disagree": 0, "too_close_to_tell": 1}, "mean_difference": 6.2, "mean_absolute_difference_as_percent_of_the_mean_size": 2.9, "mean_absolute_difference_in_changes_between_members_as_percent_of_their_mean_size": 3.7}, "LC-ωPBE-D3(BJ) against ωB97M-V": {"on_each_member's_sign": {"agree": 4, "disagree": 0}, "on_each_pair's_order": {"agree": 5, "disagree": 0, "too_close_to_tell": 1}, "mean_difference": 3.7, "mean_absolute_difference_as_percent_of_the_mean_size": 1.6, "mean_absolute_difference_in_changes_between_members_as_percent_of_their_mean_size": 0.8}, "CCSD(T) against ωB97M-V": {"on_each_member's_sign": {"agree": 4, "disagree": 0}, "on_each_pair's_order": {"agree": 5, "disagree": 0, "too_close_to_tell": 1}, "mean_difference": -2.25, "mean_absolute_difference_as_percent_of_the_mean_size": 3.0, "mean_absolute_difference_in_changes_between_members_as_percent_of_their_mean_size": 3.8}, "ωB97M-V in C-PCM against ωB97M-V": {"on_each_member's_sign": {"agree": 4, "disagree": 0}, "on_each_pair's_order": {"agree": 5, "disagree": 0, "too_close_to_tell": 1}, "mean_difference": -1.3, "mean_absolute_difference_as_percent_of_the_mean_size": 0.6, "mean_absolute_difference_in_changes_between_members_as_percent_of_their_mean_size": 0.7}}}]}